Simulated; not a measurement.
{"formula": "BaVSbO6", "space_group": "P-31c", "property": "dielectric response", "method": {"name": "r²SCAN perturbation theory, at 0 K", "program": "dft", "known_error": "In our tests against measurements, in r²SCAN, electronic permittivities under 5, in transition metals' compounds, were typically 10% off (4 crystals), and static ones from 20 to 40 were 16% off (20, mostly measured at room temperature)."}, "notes": ["The indices and the reflectance, at normal incidence, hold well below the gap and above the vibrations, and the polarisability is by Clausius and Mossotti's relation. A single permittivity is a mean over directions, and the single index and the reflectance follow from the mean electronic permittivity. The principal indices are listed lowest first, and the birefringence is their spread.", "Tensors have x along a and y in the plane of a and b, and a Born tensor is that of the atom at its site's listed position, with a row for each direction of the field.", "The listed frequencies are harmonic, at Γ and transverse, with each degenerate set given once. Stability away from Γ wasn't calculated.", "The values leave out spin–orbit coupling.", "The remaining notes are on the crystal's structure and ground state.", "The gap in r²SCAN is typically 20 to 30% too narrow, by our tests."], "structure": {"cell": {"a": 5.197, "c": 11.428}, "sites": [["Ba", "2b", 0, 0, 0], ["V", "2c", "1/3", "2/3", 0.25], ["Sb", "2d", "2/3", "1/3", 0.25], ["O", "12i", 0.0142, 0.4034, 0.1543]], "relaxed_in": "r²SCAN", "starting_structure": "a calculated one from the Alexandria database"}, "values": {"static_permittivity": 24.9, "electronic_permittivity": 4.32, "ionic_permittivity": 20.5, "refractive_index": 2.08, "principal_refractive_indices": [1.844, 2.186, 2.186], "birefringence": 0.342, "reflectance_below_the_gap": 0.123, "electronic_polarisability_Å3_per_formula_unit": 16.8, "static_permittivity_tensor": [[20.6, 0, 0], [0, 20.6, 0], [0, 0, 33.3]], "electronic_permittivity_tensor": [[4.78, 0, 0], [0, 4.78, 0], [0, 0, 3.4]], "born_charges_e": [{"site": "Ba", "mean": 2.95, "tensor": [[2.58, 0.18, 0], [-0.18, 2.58, 0], [0, 0, 3.71]]}, {"site": "V", "mean": 5.63, "tensor": [[6.48, 0, 0], [0, 6.48, 0], [0, 0, 3.92]]}, {"site": "Sb", "mean": 4.64, "tensor": [[6.06, 0, 0], [0, 6.06, 0], [0, 0, 1.79]]}, {"site": "O", "mean": -2.2, "tensor": [[-2.56, -0.97, -0.36], [-1.07, -2.48, -0.74], [-0.14, -0.7, -1.57]]}], "infrared_active_frequencies_cm-1": [46, 73, 91, 115, 163, 243, 289, 349, 413, 482, 526, 555, 589, 662], "permittivity_that_each_adds": [8.84, 0.08, 2.37, 0.56, 0.75, 0.05, 4.2, 0.57, 1.37, 0.89, 0.32, 0.46, 0.06, 0.02], "other_optical_frequencies_cm-1": [60, 87, 96, 142, 178, 246, 249, 260, 294, 350, 428, 491, 533, 582, 668, 678, 679, 682, 697, 698], "highest_polar_longitudinal_frequency_cm-1": 705}, "ground_state": {"method": "r²SCAN", "program": "dft", "energy_above_hull_meV_per_atom": 90, "magnetic_order": "none"}, "notes_on_the_results": {"notes": ["Of the 20.5 that the ions add to the mean permittivity, 8.84 comes from the vibration at 46 cm⁻¹ (kinetic energy 49% Sb, 29% V and 19% Ba), 4.20 from that at 289 cm⁻¹ (74% O and 25% Sb) and 2.37 from that at 91 cm⁻¹ (66% Ba, 15% Sb and 13% O). The polar vibrations' mean frequency, weighted by what each adds and taken over inverse squares, is 66 cm⁻¹.", "The lowest optical vibration's kinetic energy is 49% Sb, 29% V and 19% Ba, and the highest one's 100% O.", "The structure's symmetry forbids piezoelectricity."]}, "run_times": {"this_property": ["r²SCAN DFPT Γ-point phonons, permittivity and Born charges with their ground state (18 atoms, 75 k-points, further k-points of its own for the field's response): 54 s on 16 vCPUs (Intel Xeon)."]}}